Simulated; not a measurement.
{"formula": "K3LaSm2S6", "space_group": "C2/m", "property": "relaxed structure and formation energy", "method": {"name": "r²SCAN+rVV10", "program": "our DFT code"}, "notes": ["A learned potential took the relaxation's first steps, and DFT finished it. No distortion of lower symmetry was looked for, except any that an order of spins or orbitals brings, so the crystal may be unstable against one.", "The hull is built from a list of measured and predicted phases of these elements, in the same method. Most of those were relaxed by a learned potential and then loosely by DFT, which in a few left the potential's cell as it was.", "A label such as K1 counts that element's sites, in the structure's order.", "The formation energy is relative to bcc K, double hcp La, rhombohedral Sm and orthorhombic S₈.", "Our list of phases has no other structure of this formula, so none was compared.", "Sm is calculated as trivalent, with its 4f electrons held in the core, so their moment and levels are left out. Its PAW file is pslibrary's, regenerated with an added f projector that was set by agreement with VASP.", "Holding 4f in the core leaves false steps in formation energy from one lanthanide to the next. The energy above the hull mostly cancels these steps. A frozen 4f shell overstates the lanthanides' contraction. In our r²SCAN tests against measured cells, insulators' volumes were typically 2% too large with Pr or Nd and 1 to 2% too small with Dy to Tm, against 0.5% too large with Y, La or Lu. Sm's empty 4f level may really lie below the conduction band, and narrow the gap.", "The gap in r²SCAN+rVV10 is usually too narrow, unless a real 4f level lies inside it."], "structure": {"cell": {"a": 7.212, "b": 12.493, "c": 7.66, "beta": 108.3}, "sites": [["K", "2a", 0, 0, 0], ["K", "4g", 0, 0.3341, 0], ["La", "2d", 0, 0.5, 0.5], ["Sm", "4h", 0, 0.1668, 0.5], ["S", "4i", 0.2291, 0, 0.7095], ["S", "8j", 0.2402, 0.3297, 0.7095]], "relaxed_in": "r²SCAN+rVV10", "before_relaxation": {"source": "a calculated one from the Alexandria database", "space_group": "C2/m", "cell": {"a": 7.263, "b": 12.579, "c": 7.772, "beta": 108.15}, "sites": [["K", "2a", 0, 0, 0], ["K", "4g", 0, 0.3335, 0], ["La", "2d", 0, 0.5, 0.5], ["Sm", "4h", 0, 0.1667, 0.5], ["S", "4i", 0.2288, 0, 0.7063], ["S", "8j", 0.2387, 0.33, 0.7061]]}}, "values": {"formation_energy_eV_per_atom": -2.183, "energy_above_hull_meV_per_atom": 2, "band_gap_eV": 2.69, "gap_is_direct": false, "least_direct_gap_eV": 2.95, "density_g_per_cm3": 3.8, "volume_Å3_per_atom": 27.3, "magnetic_order_without_4f_moments": "none", "dimensions_of_bonding": 3, "is_polar": false, "nearest_neighbours_Å": {"Sm–S": 2.82, "La–S": 2.89, "K–S": 3.16}, "neighbours": {"K1": "6 S (2 at 3.16 and 4 at 3.22 Å) [KS₆ octahedron, angles 80 to 100°]", "K2": "6 S (2 at 3.17, 2 at 3.21 and 2 at 3.22 Å) [KS₆ octahedron, angles 80 to 100°]", "La": "6 S at 2.89 Å [LaS₆ octahedron, angles 85 to 95°]", "Sm": "6 S (4 at 2.82 and 2 at 2.83 Å) [SmS₆ octahedron, angles 85 to 94°]", "S1": "2 Sm at 2.83 Å, 1 La at 2.89 Å and 3 K (1 at 3.16 and 2 at 3.21 Å)", "S2": "2 Sm at 2.82 Å, 1 La at 2.89 Å and 3 K (1 at 3.17 and 2 at 3.22 Å)"}, "lowest_mixture_of_other_formulas": [{"formula": "KSmS2", "space_group": "R-3m", "share_of_atoms": 0.667, "formation_energy_eV_per_atom": -2.176, "structure_is_from": "the Materials Project"}, {"formula": "KLaS2", "space_group": "R-3m", "share_of_atoms": 0.333, "formation_energy_eV_per_atom": -2.205, "structure_is_from": "the Materials Project"}], "energy_above_that_mixture_meV_per_atom": 2}, "notes_on_the_results": {"notes": ["Through its 6 S, La shares edges with 6 Sm. Through its 6 S, Sm shares edges with 3 La and 3 Sm. That count leaves out K.", "No moments survive from a start with parallel spins.", "The band gap is indirect, from Γ to the zone-boundary point k = (0, 1, 0). The least direct gap lies at a point near k = (0, 0.95, 0). Here k is in the reciprocal axes of the conventional cell."], "on_the_method": {"known_error": "On compounds with a large volume per atom in our tests, it missed measured formation enthalpies by 0.06 eV per atom and volumes by 1.7% on average. Its competing phases and elements may have used any of our builds. Put on one zero, their energies agreed within 0.13 meV per atom in nine of ten, but about one magnetic run in fifty ended in another state."}}, "run_times": {"relaxation_and_ground_state": ["The learned potential PET-OMat, first guess at the structure, which DFT may not use (12 atoms): 11 s on 4 vCPUs (AMD EPYC).", "Our DFT code, r²SCAN+rVV10 single point (12 atoms, 30 k-points, spin-polarised): 33 s on 4 vCPUs (Intel Xeon).", "Our DFT code, r²SCAN+rVV10 single point (12 atoms, 5×5×5 k-mesh): 8 s on 16 vCPUs (Intel Xeon).", "Our DFT code, r²SCAN+rVV10 relaxation (12 atoms, 30 k-points, 5 steps): 17 s on 16 vCPUs (Intel Xeon).", "Our DFT code, r²SCAN+rVV10 single point with band energies, 2 runs (12 atoms, 30 k-points): 13 s (bands at 77 k-points) and 13 s (bands at 34 k-points) on 16 vCPUs (Intel Xeon).", "Our DFT code, r²SCAN+rVV10 single point with band energies (12 atoms, 30 k-points, bands at 18 k-points): 32 s on 4 vCPUs (Intel Xeon).", "Together these used 19 vCPU-minutes."]}}